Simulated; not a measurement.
{"formula": "MnAlCrO4", "space_group": "Imma", "property": "infrared spectrum", "method": {"name": "r²SCAN+U (U = 1.7 eV on Mn and 1 eV on Cr), from the harmonic vibrations at Γ and the Born charges, with those charges from Berry phases, and with the electronic permittivity in HSE06", "program": "dft", "known_error": "In our tests of r²SCAN on 200 measured infrared and Raman lines of 41 crystals, half of the frequencies were within 1.6% and nine in ten within 7%, soft ones worst, but no intensity was compared with a measurement; none of those tests was on a magnet."}, "notes": ["In our tests HSE06's electronic permittivity was 5% below the measured one in MnO, and 7 to 25% below PBEsol+U's in four oxides.", "By symmetry, the optical modes are 5Ag + 2B1g + 4B2g + 4B3g, seen in Raman spectra alone; 8B1u + 6B2u + 6B3u, seen in infrared spectra alone; and 4Au, seen in neither.", "Only a few kinds of bond are examined in naming a mode's motion, so it may also stretch others.", "The lines are at their harmonic, transverse frequencies. Stability away from Γ wasn't calculated. Intensities are areas, averaged over directions and for a mole of the formula as it's written. A relative one has the largest as 100, and is null where symmetry forbids the line. Brackets give the direction of the field that is absorbed. Only the main shares of the kinetic energy are given.", "The remaining notes are on the crystal's structure and ground state.", "A non-collinear magnetic order, of which none was calculated, may be lower.", "In our tests on oxides, the gap in r²SCAN with a U missed measured ones by 0.5 eV on average, and was about as often too wide as too narrow.", "r²SCAN+U can choose the wrong magnetic order, or give one to a crystal that really has none."], "caution": "Some of these results are doubtful; see the notes after them.", "structure": {"cell": {"a": 5.796, "b": 5.972, "c": 8.33}, "sites": [["Mn", "4e", 0, 0.25, 0.6295], ["Al", "4c", 0.25, 0.25, 0.25], ["Cr", "4a", 0, 0, 0], ["O", "8h", 0, 0.0374, 0.2394], ["O", "8i", 0.2263, 0.25, 0.0211]], "relaxed_in": "r²SCAN+U (U = 1.7 eV on Mn and 1 eV on Cr)", "starting_structure": "a guess, made by putting other elements into another crystal's structure, and relaxing or resizing it with learned potentials"}, "values": {"infrared_active_lines": 20, "strongest_line_cm-1": 423, "its_intensity_km_per_mol": 796, "total_intensity_km_per_mol": 4846, "highest_polar_longitudinal_frequency_cm-1": 759, "lines": [{"frequency_cm-1": 195, "symmetry": "B3g", "relative_intensity": null, "raman_active": true, "kinetic_energy": "Mn 90%"}, {"frequency_cm-1": 195, "symmetry": "B2g", "relative_intensity": null, "raman_active": true, "kinetic_energy": "Mn 92%"}, {"frequency_cm-1": 198, "symmetry": "B2u (∥ b)", "relative_intensity": 4, "raman_active": false, "kinetic_energy": "Cr 42%, Mn 39%, O 16%"}, {"frequency_cm-1": 199, "symmetry": "Ag", "relative_intensity": null, "raman_active": true, "kinetic_energy": "Mn 92%"}, {"frequency_cm-1": 205, "symmetry": "B3u (∥ a)", "relative_intensity": 5, "raman_active": false, "kinetic_energy": "Mn 56%, O 17%"}, {"frequency_cm-1": 211, "symmetry": "B1u (∥ c)", "relative_intensity": 5, "raman_active": false, "kinetic_energy": "Mn 60%, Cr 18%, O 15%"}, {"frequency_cm-1": 214, "symmetry": "B2u (∥ b)", "relative_intensity": 0, "raman_active": false, "kinetic_energy": "Cr 53%, O 21%, Mn 17%"}, {"frequency_cm-1": 217, "symmetry": "Au", "relative_intensity": null, "raman_active": false, "kinetic_energy": "Cr 57%, O 25%, Al 18%"}, {"frequency_cm-1": 239, "symmetry": "B3u (∥ a)", "relative_intensity": 0, "raman_active": false, "kinetic_energy": "Al 52%, O 26%, Cr 17%"}, {"frequency_cm-1": 339, "symmetry": "B1g", "relative_intensity": null, "raman_active": true, "kinetic_energy": "O 100%", "motion": "stretches Al–O"}, {"frequency_cm-1": 342, "symmetry": "B1u (∥ c)", "relative_intensity": 0, "raman_active": false, "kinetic_energy": "Cr 68%, Al 29%"}, {"frequency_cm-1": 350, "symmetry": "Au", "relative_intensity": null, "raman_active": false, "kinetic_energy": "Al 73%, Cr 26%"}, {"frequency_cm-1": 364, "symmetry": "B2g", "relative_intensity": null, "raman_active": true, "kinetic_energy": "O 98%", "motion": "stretches Al–O"}, {"frequency_cm-1": 391, "symmetry": "B3g", "relative_intensity": null, "raman_active": true, "kinetic_energy": "O 98%", "motion": "stretches Cr–O"}, {"frequency_cm-1": 423, "symmetry": "B2u (∥ b)", "relative_intensity": 100, "raman_active": false, "kinetic_energy": "O 51%, Cr 44%", "motion": "stretches Cr–O"}, {"frequency_cm-1": 427, "symmetry": "B1u (∥ c)", "relative_intensity": 53, "raman_active": false, "kinetic_energy": "Cr 40%, Al 32%, O 22%"}, {"frequency_cm-1": 430, "symmetry": "Ag", "relative_intensity": null, "raman_active": true, "kinetic_energy": "O 99%"}, {"frequency_cm-1": 437, "symmetry": "B2u (∥ b)", "relative_intensity": 3, "raman_active": false, "kinetic_energy": "O 52%, Al 31%", "motion": "stretches Cr–O"}, {"frequency_cm-1": 438, "symmetry": "Au", "relative_intensity": null, "raman_active": false, "kinetic_energy": "O 75%, Cr 17%", "motion": "stretches Cr–O"}, {"frequency_cm-1": 441, "symmetry": "B3u (∥ a)", "relative_intensity": 65, "raman_active": false, "kinetic_energy": "Al 53%, O 36%", "motion": "stretches Al–O"}, {"frequency_cm-1": 444, "symmetry": "B3u (∥ a)", "relative_intensity": 0, "raman_active": false, "kinetic_energy": "Al 48%, O 48%", "motion": "stretches Al–O"}, {"frequency_cm-1": 456, "symmetry": "B1g", "relative_intensity": null, "raman_active": true, "kinetic_energy": "O 100%", "motion": "stretches Cr–O"}, {"frequency_cm-1": 483, "symmetry": "B1u (∥ c)", "relative_intensity": 81, "raman_active": false, "kinetic_energy": "O 61%, Al 30%", "motion": "stretches Al–O and Cr–O"}, {"frequency_cm-1": 490, "symmetry": "B3g", "relative_intensity": null, "raman_active": true, "kinetic_energy": "O 93%"}, {"frequency_cm-1": 491, "symmetry": "B2u (∥ b)", "relative_intensity": 51, "raman_active": false, "kinetic_energy": "O 63%, Al 19%", "motion": "stretches Cr–O"}, {"frequency_cm-1": 492, "symmetry": "B3u (∥ a)", "relative_intensity": 83, "raman_active": false, "kinetic_energy": "O 63%, Cr 27%", "motion": "stretches Al–O and Cr–O"}, {"frequency_cm-1": 510, "symmetry": "Ag", "relative_intensity": null, "raman_active": true, "kinetic_energy": "O 95%"}, {"frequency_cm-1": 516, "symmetry": "B2g", "relative_intensity": null, "raman_active": true, "kinetic_energy": "O 96%"}, {"frequency_cm-1": 532, "symmetry": "Au", "relative_intensity": null, "raman_active": false, "kinetic_energy": "O 100%", "motion": "stretches Al–O"}, {"frequency_cm-1": 545, "symmetry": "B1u (∥ c)", "relative_intensity": 3, "raman_active": false, "kinetic_energy": "O 75%"}, {"frequency_cm-1": 576, "symmetry": "B1u (∥ c)", "relative_intensity": 4, "raman_active": false, "kinetic_energy": "Al 57%, O 22%, Cr 21%"}, {"frequency_cm-1": 603, "symmetry": "B2u (∥ b)", "relative_intensity": 64, "raman_active": false, "kinetic_energy": "O 66%, Al 25%", "motion": "stretches Al–O and Cr–O"}, {"frequency_cm-1": 615, "symmetry": "B2g", "relative_intensity": null, "raman_active": true, "kinetic_energy": "O 97%"}, {"frequency_cm-1": 617, "symmetry": "B1u (∥ c)", "relative_intensity": 54, "raman_active": false, "kinetic_energy": "O 71%, Al 18%", "motion": "stretches Cr–O and Al–O"}, {"frequency_cm-1": 620, "symmetry": "B3g", "relative_intensity": null, "raman_active": true, "kinetic_energy": "O 99%", "motion": "stretches Cr–O"}, {"frequency_cm-1": 621, "symmetry": "Ag", "relative_intensity": null, "raman_active": true, "kinetic_energy": "O 98%"}, {"frequency_cm-1": 621, "symmetry": "B3u (∥ a)", "relative_intensity": 32, "raman_active": false, "kinetic_energy": "O 78%", "motion": "stretches Al–O and Cr–O"}, {"frequency_cm-1": 701, "symmetry": "B1u (∥ c)", "relative_intensity": 0, "raman_active": false, "kinetic_energy": "O 99%"}, {"frequency_cm-1": 727, "symmetry": "Ag", "relative_intensity": null, "raman_active": true, "kinetic_energy": "O 100%"}]}, "ground_state": {"method": "r²SCAN+U", "program": "dft", "energy_above_hull_meV_per_atom": 0, "magnetic_order": "ferrimagnetic", "kind_of_order_is_decided_in_this_method": false}, "notes_on_the_results": {"notes": ["The second strongest line, at 492 cm⁻¹, is 83% as strong as the strongest, so a small error could make them change places.", "The Born charges, as means over directions and each element's atoms, are 2.22 for Mn, 2.97 for Al, 2.94 for Cr and −2.03 for O. A line's dipole needn't follow from the mean Born charges, since their principal values run from 2.27 to 3.82 for Al and from 2.30 to 3.94 for Cr.", "The remaining notes are on the crystal's structure and ground state.", "The magnetic order is undecided, since the lowest states are too close to rank with confidence.", "The gap depends on the order: in r²SCAN+U and on the same k-points, another state, with opposed spins and no net moment, has a gap that is 0.34 eV wider."]}, "run_times": {"this_property": ["r²SCAN+U finite-difference Γ-point phonons with their ground state (14 atoms, 4×4×4 k-mesh, spin-polarised): 71 s on 16 vCPUs (AMD EPYC).", "r²SCAN+U single point with Berry-phase polarisation, 16 runs (14 atoms, 4×4×4 k-mesh, spin-polarised): 12 to 29 s each on 4 vCPUs (AMD EPYC), summing to 5.6 min.", "HSE06 single point (14 atoms, 16 k-points, spin-polarised): 10 s on 16 vCPUs (AMD EPYC).", "HSE06 DFPT permittivity and Born charges with their ground state (14 atoms, 16 k-points, 32-point k-mesh for the field's response in a reduced basis, 384-point k-mesh for the sum of the electric susceptibility, 2×2×2 k-mesh for the exact exchange in that response, spin-polarised): 33 min on 16 vCPUs (AMD EPYC).", "Together these used 9.5 vCPU-hours."]}}